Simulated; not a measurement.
{"formula": "La2Cu3GaSn4", "space_group": "P-4m2", "property": "Mössbauer parameters", "of": {"nucleus": "119Sn"}, "method": {"name": "r²SCAN", "program": "dft", "known_error": "In our tests its isomer shifts missed 27 measured ones by 0.12 mm/s on average, and its splittings were typically a quarter off, and too large for tin(II)."}, "notes": ["The parameters are for atoms at rest. Velocities are for the γ ray of 23.87 keV. The splitting has the sign of eQVzz, for the excited level's tabulated quadrupole moment Q of −132 mb (Stone, IAEA, INDC(NDS)-0833, 2021). A site's number counts its element's sites in the structure's order.", "The isomer shift is against CaSnO₃ or SnO₂, from the density at the nucleus by a straight line that is fitted to the measured shifts of 27 sites. How well it ranks similar crystals hasn't been tested.", "Spin–orbit coupling is left out, which can move the gradients at and beside Sn. In our tests it moved some heavy elements' by next to nothing, and Bi's in Bi₂Se₃ by over half.", "The remaining notes are on the crystal's structure and ground state.", "r²SCAN puts grey tin, the reference for Sn, about 0.1 eV per atom too far below white tin, the metal (against the real difference in Mehl et al., arXiv:2010.07168). So a metal's formation energy can be about 0.1 eV too high for each Sn atom, as our fit to measured intermetallics also finds, with a wide scatter. That changes its energy above the hull only where elemental Sn is a competing phase."], "values": {"sites": {"Sn1": {"isomer_shift_mm_per_s": 1.94, "quadrupole_splitting_mm_per_s": 1.42, "Vzz_1e21_V_per_m2": -17.1, "asymmetry": 0, "Vzz_axis": "along c"}, "Sn2": {"isomer_shift_mm_per_s": 1.95, "quadrupole_splitting_mm_per_s": 1.63, "Vzz_1e21_V_per_m2": -19.7, "asymmetry": 0, "Vzz_axis": "along c"}, "Sn3": {"isomer_shift_mm_per_s": 1.73, "quadrupole_splitting_mm_per_s": -0.81, "Vzz_1e21_V_per_m2": 9.35, "asymmetry": 0.53, "Vzz_axis": "at right angles to c"}}, "mean_isomer_shift_mm_per_s": 1.84}, "structure": {"cell": {"a": 4.518, "c": 10.827}, "sites": [["La", "2g", 0, 0.5, 0.2474], ["Cu", "1a", 0, 0, 0], ["Cu", "2g", 0, 0.5, 0.6302], ["Ga", "1b", 0.5, 0.5, 0], ["Sn", "1c", 0.5, 0.5, 0.5], ["Sn", "1d", 0, 0, 0.5], ["Sn", "2g", 0, 0.5, 0.8633]], "relaxed_in": "r²SCAN", "starting_structure": "a calculated one from the Alexandria database"}, "ground_state": {"method": "r²SCAN", "program": "dft", "energy_above_hull_meV_per_atom": 32, "magnetic_order": "none"}, "notes_on_the_results": {"notes": ["By Löwdin's projections, Sn1's valence shell holds 1.46 s and 2.99 p electrons, of which the p orbital along the axis of Vzz holds 1.17 electrons, and the two across it 0.91 each on average; Sn2's valence shell holds 1.47 s and 2.98 p electrons, of which the p orbital along the axis of Vzz holds 1.19 electrons, and the two across it 0.90 each on average; Sn3's valence shell holds 1.31 s and 3.08 p electrons, of which the p orbital along the axis of Vzz holds 0.88 electrons, and the two across it 1.10 each on average. These counts move charge from anions to cations, so they compare only between sites with like neighbours, and to about 0.03 electron. In our tests such counts followed large changes of a gradient, but not always those of about 10%. In a few test crystals an s electron was worth about +3.6 mm/s of shift, and a p electron −0.4."]}, "run_times": {"this_property": ["r²SCAN single point with electric field gradients (10 atoms, 1,800 k-points): 44 s on 16 vCPUs (AMD EPYC).", "r²SCAN single point with electric field gradients (10 atoms, 784 k-points): 65 s on 4 vCPUs (AMD EPYC).", "r²SCAN single point (10 atoms, 384 k-points): 52 s on 4 vCPUs (AMD EPYC).", "Together these used 20 vCPU-minutes."]}}